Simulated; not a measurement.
{"material": "Pnma NiGe(101) on P-3m1 NiTe₂(0001)", "family": "joints between two conductors", "design": {"substrate": "NiTe2", "film": "NiGe", "fit": 1}, "method": "One abrupt interface between two stoichiometric slabs in vacuum, at 0 K, with the film strained to the substrate. Indices are on the axes of each space group's standard setting. Each crystal was relaxed beforehand in r²SCAN+rVV10 in VASP. The learned potential PET-MAD ranked its faces and endings, and with D3 chose the arrangement, and but for magnetic metals and some other magnets set the film's thinning and inner displacements and each slab's far face, which DFT holds as they are. r²SCAN+rVV10 in our DFT code (PAW, 480 eV, dipole correction) relaxed up to 6 Å on each side of the interface, and the same atoms of each slab alone, for up to three pairs of endings. The values are those of the pair with the highest work of separation less the cost of its two cuts, which is the potential's less what the bare slabs gain in DFT.", "check_against_measurements": {"summary": "The works were compared with published values for 30 pairs. The 6 pairs of solid elements, whose values rest on estimated surface energies, were 0.27 J/m² off (root mean square), but the 24 of a metal on a carbide, nitride or boride, mostly measured as liquid drops and then raised by 28% (the median by which the solid metals' calculated surface energies exceed their liquids' measured surface tensions), were 1.3 J/m² too high on average, and their differences hardly beat predicting none (1.15 against 1.26 J/m²). The work functions of 41 faces, nearly all of elements, were 0.31 eV off, and 0.11 eV too low on average. Works between other compounds, and the distance, are unchecked. About a fifth of the library was added after this comparison: most of its magnets, ordered alloys and semimetals, every crystal of over 24 atoms, and those with Pr, Nd or a noble gas.", "properties": {"work of separation": {"bar": "missed, with an error in a change of 1.18 J/m², against a bar of 0.45 and 1.44 for predicting no change", "least_change_taken_as_resolved": "1.45 J/m²"}, "contact potential": {"bar": "missed, with an error in a change of 0.41 eV, against a bar of 0.30 and 0.82 for predicting no change", "least_change_taken_as_resolved": "0.45 eV"}}}, "warnings": ["Nothing tests how far the two crystals would react in time, or whether this interface could be grown. Other faces, endings or oxygen contents can give very different values."], "substrate": {"formula": "NiTe2", "space_group": "P-3m1", "lattice_lengths_A": [3.849, 3.849, 5.288], "face": "(0001)", "cells_in_the_ending": 1, "outer_planes_before_relaxing": "Te, Ni at 1.3 Å, Te at 2.6 Å", "on_the_relaxed_bare_face": "each element's outermost atom lies at a depth of 0.0 Å for Te and 1.3 Å for Ni", "bare_work_function_eV": 4.69}, "film": {"formula": "NiGe", "space_group": "Pnma", "lattice_lengths_A": [5.315, 3.426, 5.777], "face": "(101)", "cells_in_the_ending": 1, "outer_planes_before_relaxing": "Ni₂Ge, Ge at 0.8 Å, Ge at 1.6 Å, Ni₂Ge at 2.4 Å", "on_the_relaxed_bare_face": "each element's outermost atom lies at a depth of 0.0 Å for Ge and 0.2 Å for Ni", "note": "The lattice lengths are the unstrained crystal's, and the bare levels the strained film's.", "bare_work_function_eV": 4.74}, "fit": "2 cells of NiGe(101) on 4 of NiTe₂(0001), with [010] along [1-100], in 51.3 Å² and 84 atoms; the film is strained by −1.9% and −2.7% in the plane and +1.8% along its normal", "values": {"work_of_separation_J_per_m2": 1.53, "shortest_distance_across_A": 2.51, "contact_potential_eV": 0.04}, "standard_errors": {}, "definitions": {"work_of_separation_J_per_m2": "The energy to part the interface into two relaxed slabs, with the film still strained.", "shortest_distance_across_A": "The shortest distance between an atom of the substrate and one of the film.", "contact_potential_eV": "The film's work function less the substrate's, on the bare faces that join."}, "search": ["the learned potential PET-MAD, with D3's dispersion, relaxed 32 placings of 2 pairs of endings, and has a work of separation of 1.60 J/m² for this one", "NiTe₂ ends, before relaxing and in one cell of its face, in Te, Ni at 1.3 Å, Te at 2.6 Å", "NiGe ends, before relaxing and in one cell of its face, in Ni₂Ge, Ge at 0.8 Å, Ge at 1.6 Å, Ni₂Ge at 2.4 Å"], "other_endings": ["in the same DFT with NiGe ending in Ge, Ni₂Ge at 0.8 Å, Ni₂Ge at 2.3 Å, which ranks 0.42 J/m² behind: contact potential +0.24 eV and work of separation 0.92 J/m², with a bare work function of 4.93 eV for NiGe and Ni–Te nearest across (its joined cell's furthest atom, of Te, moved 0.40 Å)"], "bonding": "shortest distance across 2.51 Å (Ni–Te, the film's atom first); contacts within 1.17 times their covalent radii and 0.7 Å of both atoms' shortest: Ni–Te 11.7 per nm² at 2.51–2.69 Å", "structure": {"cell_A": [[0.0, 6.667, 0.0], [-7.698, 0.0, 0.0], [0.0, 0.0, 40.32]], "symbols": "Te Ni Te Te Ni Te Te Ni Te Te Ni Te Te Ni Te Te Ni Te Te Ni Te Te Ni Te Te Ni Te Te Ni Te Te Ni Te Te Ni Te Ni Ni Ge Ge Ge Ge Ni Ni Ni Ni Ge Ge Ge Ge Ni Ni Ni Ni Ge Ge Ge Ge Ni Ni Ni Ni Ge Ge Ge Ge Ni Ni Ni Ni Ge Ge Ge Ge Ni Ni Ni Ni Ge Ge Ge Ge Ni Ni", "substrate_atoms": 36, "positions_from_the_learned_potential_A": [[-1.92, 1.11, 7.22], [-3.85, 6.66, 8.55], [-3.85, 2.22, 9.82], [-1.92, 1.11, 12.56], [-3.85, -0.0, 13.86], [-3.85, 2.22, 15.16], [-1.98, 1.13, 17.83], [-3.8, 6.62, 19.17], [-4.06, 2.27, 20.67], [-3.85, 4.44, 7.22], [-5.77, 3.33, 8.55], [-5.77, 5.55, 9.82], [-3.85, 4.44, 12.56], [-5.77, 3.33, 13.86], [-5.77, 5.56, 15.16], [-3.91, 4.37, 17.89], [-5.84, 3.31, 19.18], [-5.59, 5.62, 20.72], [-5.77, 1.11, 7.22], [-7.7, 6.66, 8.55], [-0.0, 2.22, 9.82], [-5.77, 1.11, 12.56], [0.0, 0.0, 13.86], [-0.0, 2.22, 15.16], [-5.7, 1.05, 17.88], [-7.64, 0.02, 19.1], [-0.11, 2.21, 20.39], [-0.0, 4.44, 7.22], [-1.92, 3.33, 8.55], [-1.93, 5.55, 9.82], [-0.0, 4.44, 12.56], [-1.92, 3.33, 13.86], [-1.92, 5.56, 15.16], [-7.64, 4.48, 17.83], [-1.95, 3.32, 19.11], [-1.77, 5.54, 20.35], [-0.29, 2.26, 32.91], [-4.16, 0.6, 32.85], [-2.55, 2.27, 33.1], [-5.74, 2.26, 32.37], [-0.06, 0.59, 31.38], [-3.19, 0.59, 30.76], [-1.58, 2.26, 30.55], [-5.49, 0.6, 30.54], [-3.81, 2.26, 29.09], [-0.02, 0.6, 29.04], [-6.08, 2.26, 28.94], [-1.54, 2.26, 28.24], [-3.6, 0.6, 27.43], [-6.74, 0.59, 26.74], [-5.11, 2.26, 26.61], [-1.32, 0.59, 26.58], [-7.32, 2.26, 25.11], [-3.57, 0.61, 25.12], [-1.91, 2.26, 24.97], [-5.08, 2.27, 24.26], [-7.07, 0.57, 23.34], [-2.55, 0.63, 22.86], [-0.88, 2.25, 22.78], [-4.83, 0.62, 22.62], [-0.29, 5.59, 32.91], [-4.16, 3.93, 32.85], [-2.55, 5.6, 33.1], [-5.74, 5.6, 32.37], [-0.06, 3.93, 31.38], [-3.19, 3.93, 30.76], [-1.58, 5.59, 30.55], [-5.49, 3.93, 30.54], [-3.81, 5.59, 29.09], [-0.02, 3.93, 29.04], [-6.08, 5.59, 28.94], [-1.54, 5.6, 28.24], [-3.6, 3.93, 27.43], [-6.74, 3.93, 26.74], [-5.1, 5.59, 26.61], [-1.32, 3.93, 26.58], [-7.33, 5.59, 25.09], [-3.57, 3.92, 25.12], [-1.94, 5.6, 24.97], [-5.05, 5.6, 24.27], [-7.07, 3.94, 23.33], [-2.55, 3.86, 22.86], [-0.99, 5.57, 22.77], [-4.82, 3.94, 22.62]], "relaxed_positions_A": [[-1.92, 1.11, 7.22], [-3.85, 6.66, 8.55], [-3.85, 2.22, 9.82], [-1.92, 1.11, 12.56], [-3.85, 0.0, 13.86], [-3.85, 2.22, 15.16], [-1.97, 1.14, 17.78], [-3.79, 6.61, 19.14], [-4.08, 2.26, 20.66], [-3.85, 4.44, 7.22], [-5.77, 3.33, 8.55], [-5.77, 5.55, 9.82], [-3.85, 4.44, 12.56], [-5.77, 3.33, 13.86], [-5.77, 5.56, 15.16], [-3.91, 4.35, 17.85], [-5.84, 3.31, 19.14], [-5.57, 5.61, 20.72], [-5.77, 1.11, 7.22], [-7.7, 6.66, 8.55], [-0.0, 2.22, 9.82], [-5.77, 1.11, 12.56], [0.0, 0.0, 13.86], [0.0, 2.22, 15.16], [-5.69, 1.03, 17.84], [-7.64, 0.02, 19.06], [-0.1, 2.2, 20.39], [-0.0, 4.44, 7.22], [-1.92, 3.33, 8.55], [-1.93, 5.55, 9.82], [0.0, 4.44, 12.56], [-1.92, 3.33, 13.86], [-1.92, 5.56, 15.16], [-7.63, 4.49, 17.78], [-1.94, 3.32, 19.08], [-1.76, 5.54, 20.33], [-0.3, 2.26, 32.92], [-4.17, 0.59, 32.85], [-2.55, 2.26, 33.1], [-5.75, 2.26, 32.37], [-0.07, 0.59, 31.38], [-3.2, 0.59, 30.76], [-1.59, 2.26, 30.55], [-5.5, 0.59, 30.54], [-3.81, 2.25, 29.09], [-0.03, 0.59, 29.04], [-6.09, 2.26, 28.94], [-1.55, 2.26, 28.25], [-3.6, 0.59, 27.43], [-6.74, 0.58, 26.73], [-5.11, 2.26, 26.59], [-1.32, 0.58, 26.57], [-7.34, 2.25, 25.1], [-3.59, 0.62, 25.11], [-1.92, 2.25, 24.95], [-5.12, 2.27, 24.23], [-7.07, 0.56, 23.29], [-2.55, 0.61, 22.85], [-0.89, 2.23, 22.76], [-4.81, 0.6, 22.61], [-0.3, 5.59, 32.92], [-4.17, 3.92, 32.85], [-2.55, 5.59, 33.1], [-5.75, 5.59, 32.37], [-0.07, 3.92, 31.38], [-3.2, 3.92, 30.76], [-1.59, 5.59, 30.55], [-5.5, 3.92, 30.54], [-3.81, 5.59, 29.09], [-0.03, 3.92, 29.04], [-6.09, 5.59, 28.94], [-1.55, 5.59, 28.25], [-3.6, 3.92, 27.43], [-6.75, 3.93, 26.74], [-5.1, 5.59, 26.61], [-1.32, 3.93, 26.57], [-7.35, 5.58, 25.08], [-3.59, 3.9, 25.1], [-1.96, 5.59, 24.93], [-5.07, 5.6, 24.28], [-7.07, 3.93, 23.28], [-2.55, 3.86, 22.83], [-0.98, 5.57, 22.74], [-4.8, 3.96, 22.61]], "largest_force_eV_per_A": 0.012}, "run_times": ["structure search with the learned potential PET-MAD and D3 (84 atoms): 156 s on 16 vCPUs (AMD EPYC).", "r²SCAN+rVV10 relaxation of a slab in our DFT code, 5 runs (36 to 84 atoms): 47 to 300 s each on 16 vCPUs (AMD EPYC, Intel Xeon).", "r²SCAN+rVV10 single point of a slab in our DFT code, 5 runs (36 to 84 atoms): 60 to 395 s each on 16 vCPUs (Intel Xeon)."]}